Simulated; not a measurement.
{"formula": "VCo", "space_group": "Pm-3m", "property": "magnetocrystalline anisotropy and orbital moments", "method": {"name": "r²SCAN with spin–orbit coupling, by second variation with a local stand-in for r²SCAN's exchange–correlation kernel in the spins' response", "program": "dft", "known_error": "We haven't tested its orbital moments against measurements."}, "notes": ["Orbital moments are means over a site's atoms, within atomic spheres, in second variation, and positive where parallel to the atom's spin.", "The finest k-mesh has 1,458 points, with 28 empty bands and a smearing of 0.1 eV.", "The remaining notes are on the crystal's structure and ground state.", "r²SCAN can give a metal moments that are too large, or that the real one lacks, and can choose the wrong order."], "values": {"anisotropy_constant_MJ_per_m3": null, "spin_magnetisation_T": 0.95, "orbital_moments_μB": {"spins along a": {"V": 0.005, "Co": 0.041}}}, "structure": {"cell": {"a": 2.889}, "sites": [["V", "1a", 0, 0, 0], ["Co", "1b", 0.5, 0.5, 0.5]], "relaxed_in": "r²SCAN", "starting_structure": "a calculated one from the Materials Project"}, "ground_state": {"method": "r²SCAN", "program": "dft", "energy_above_hull_meV_per_atom": 0, "magnetic_order": "ferromagnetic"}, "notes_on_the_results": {"notes": ["Spin–orbit coupling is added to the collinear state by second variation. In r²SCAN the spin moments within atomic spheres are V 0.49, Co 1.56 μB.", "The crystal and its order are cubic, so to second order in the coupling no direction is favoured. The fourth-order constant that is left isn't calculated. In a metal it is usually some hundredths of a MJ/m³, but can be much more where an atom has a large orbital moment."]}, "run_times": {"this_property": ["r²SCAN single point with force-theorem magnetic anisotropy (2 atoms, 1,458 k-points, spin-polarised): 6 s on 4 vCPUs (AMD EPYC)."]}}